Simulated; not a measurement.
{"formula": "Zr2Bi", "space_group": "Cmcm", "property": "plasma frequency and Fermi velocity", "method": {"name": "r²SCAN", "program": "The DFT code and BoltzTraP2 26.3.1", "known_error": "In our tests on 28 metals, its plasma frequencies missed the measured ones by 13% in the median and were mostly too high, most of all in the magnets Fe and FeSn, at 1.7 and 2.6 times the measured."}, "notes": ["BoltzTraP2 interpolated the bands from 650 irreducible k-points. The sums over the Fermi surface are at 300 K, without spin–orbit coupling. The plasma frequency is Drude's, unscreened. All electrons are taken to have one mean free path λ, which isn't calculated. Correlations that make electrons heavier are left out.", "These are the figures of the magnetic order that is given, and can change much with that order."], "caution": "The crystal's structure or ground state is in some doubt; see the notes after the results.", "structure": {"cell": {"a": 3.889, "b": 14.645, "c": 4.918}, "sites": [["Zr", "4c", 0, 0.0712, 0.25], ["Zr", "4c", 0, 0.7417, 0.25], ["Bi", "4c", 0, 0.4023, 0.25]], "relaxed_in": "r²SCAN", "starting_structure": "a calculated one from the Open Quantum Materials Database"}, "values": {"plasma_frequency_eV": 3.04, "rms_fermi_velocity_1e5_m_per_s": 3.45, "resistivity_times_mean_free_path_1e-16_ohm_m2": 20.0, "lowest_plasma_frequency_eV": 2.93, "highest_plasma_frequency_eV": 3.11, "resistivity_times_mean_free_path_along_best_axis_1e-16_ohm_m2": 17.8, "resistivity_times_mean_free_path_along_worst_axis_1e-16_ohm_m2": 21.5, "spin_polarisation_of_current_percent": 22}, "ground_state": {"method": "r²SCAN", "program": "dft", "energy_above_hull_meV_per_atom": 53, "magnetic_order": "ferromagnetic", "kind_of_order_is_decided_in_this_method": false}, "notes_on_the_results": {"notes": ["The plasma frequency is 3.11 eV along c, 3.09 along b and 2.93 along a, with a root mean square of 3.04.", "The resistivity times λ is 17.8 × 10⁻¹⁶ Ω m² along c, 21.2 along a and 21.5 along b, with a harmonic mean of 20.0.", "The mean plasma frequency is 2.37 eV for the majority spin and 1.91 eV for the minority spin, which add in squares. In these sums the two spins have 0.33 and 0.37 states per eV and atom, with root-mean-square velocities of 3.92 and 2.96 × 10⁵ m/s. With one relaxation time, the current's spin polarisation is 22%, in favour of the majority spin.", "The remaining notes are on the crystal's structure and ground state.", "The crystal lies 53 meV per atom above another structure of this formula, one built by analogy with a form of Zr₂Sb, in space group I4/mmm.", "The magnetic order is undecided, since the lowest states are too close to rank with confidence. DFT often gives a metal weak moments that the real one lacks, so this one's may not be real."]}, "run_times": {"this_property": ["r²SCAN single point with band energies, 5 runs (6 atoms, 640 k-points, spin-polarised): from 19 s (bands at 320 k-points) to 34 s (bands at 268 k-points) on 16 vCPUs (Intel Xeon), summing to 2.1 min.", "BoltzTraP2, band interpolation and Boltzmann transport, 3 runs (6 atoms, 11 bands): from 4 s (108 irreducible k-points) to 6 s (650 irreducible k-points) on 4 vCPUs (AMD EPYC), summing to 15 s.", "Together these used 35 vCPU-minutes."]}}